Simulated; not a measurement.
{"formula": "YB2", "space_group": "P6/mmm", "property": "core-level shift in X-ray photoemission", "of": {"line": "Y 3d", "reference": "yttrium, in space group 194"}, "method": {"name": "r²SCAN without spin–orbit coupling, with a core electron lifted to the Fermi level on one atom in a supercell of 54 atoms, and the valence electrons relaxed (ΔSCF). Our own script subtracts the reference crystal's result", "program": "VASP 6.6.1", "known_error": "In our tests on 43 lines of metals it missed the measured shifts by 0.3 eV on average, and Pd's and Pt's in intermetallics were about 0.6 too high."}, "notes": ["A positive shift is a higher binding energy than the reference's. The initial-state part is from the level's depth in the ground state, and the screening part is positive where the hole is screened less well than in the reference. Satellites, vibrations and surfaces are left out.", "The level's depth is from the crystal's own cell, and the screening part from two runs of the supercell with the same settings, with the hole and without. There the hole's atom is a species of its own, and the others may have softer PAW files.", "The reference was calculated at its measured structure."], "structure": {"cell": {"a": 3.299, "c": 3.866}, "sites": [["Y", "1a", 0, 0, 0], ["B", "2d", "1/3", "2/3", 0.5]], "relaxed_in": "r²SCAN", "starting_structure": "a measured one from the Crystallography Open Database"}, "values": {"binding_energy_from_the_fermi_level_eV": 154.44, "binding_energy_shift_eV": -1.36, "initial_state_part_eV": -1.86, "screening_part_eV": 0.49, "counted_from": "the Fermi level", "reference_counted_from": "the Fermi level"}, "ground_state": {"method": "r²SCAN", "program": "our DFT code", "energy_above_hull_meV_per_atom": 0, "magnetic_order": "none"}, "run_times": {"this_property": ["VASP, r²SCAN ground state with its core levels, 2 runs: 28 s (3 atoms, 6,800 k-points) and 54 s (2 atoms, 3,888 k-points) on 16 vCPUs.", "VASP, r²SCAN ΔSCF core-level binding energy from a ground state and a core-hole run, 2 runs: 7.3 min (54 atoms, 4×4×4 k-mesh) and 9.4 min (36 atoms, 3×3×3 k-mesh) on 16 vCPUs (AMD EPYC).", "Together these used 4.8 vCPU-hours.", "Its runs, timed or not, include those on its reference."]}}